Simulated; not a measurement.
{"formula": "Ra3V2S8", "space_group": "R-3m", "property": "spin–orbit splittings at the band edges", "method": {"name": "r²SCAN with spin–orbit coupling", "program": "dft", "known_error": "In our tests on 11 semiconductors with no atom heavier than tellurium, r²SCAN's split-off energies were typically 5% under the measured ones (in Carrier and Wei, arXiv:cond-mat/0403409), while its gaps are usually too narrow, and its spin splittings have had only one test against measurement (Sakano et al., arXiv:1205.3005)."}, "notes": ["The bands, and so the gap, were made self-consistent with spin–orbit coupling, with no atom moved.", "The crystal has an inversion, which with time reversal keeps every level twofold, so no band's spins are split.", "Coordinates of k are in the reciprocal axes of the conventional cell.", "The remaining notes are on the crystal's structure and ground state.", "Nearly all the compounds of Ra from which the hull is built are copies of like elements' compounds, so a missing competing phase is likelier than usual.", "The gap in r²SCAN+rVV10 is typically 20 to 30% too narrow, by our tests."], "values": {"r²SCAN_gap_without_the_coupling_eV": 1.6, "r²SCAN_gap_with_the_coupling_eV": 1.59, "valence_top_at": "zone-boundary point k = (0, 0, 1.5)", "conduction_bottom_at": "zone-boundary point k = (0.5, 0, 0.5)", "valence_spin_splitting_meV": 0, "valence_spin_splitting_coefficient_α_eV_Å": 0, "conduction_spin_splitting_meV": 0, "conduction_spin_splitting_coefficient_α_eV_Å": 0}, "structure": {"cell": {"a": 6.753, "c": 26.734}, "sites": [["Ra", "3a", 0, 0, 0], ["Ra", "6c", 0, 0, 0.2101], ["V", "6c", 0, 0, 0.4083], ["S", "6c", 0, 0, 0.3286], ["S", "18h", 0.163, 0.837, 0.1039]], "relaxed_in": "r²SCAN+rVV10", "starting_structure": "a guess, made by putting other elements into another crystal's structure, with its cell estimated from like compounds, by learned potentials and a fit to DFT's volumes"}, "ground_state": {"method": "r²SCAN+rVV10", "program": "dft", "energy_above_hull_meV_per_atom": 0, "magnetic_order": "none"}, "notes_on_the_results": {"notes": ["Without the coupling, neither edge is a threefold level that lies clear of the other bands, so no split-off energy is given."]}, "run_times": {"this_property": ["r²SCAN single point, 2 runs (13 atoms): 15 s (36 k-points) and 46 s (196 k-points) on 4 vCPUs (Intel Xeon).", "r²SCAN single point with band energies, 3 runs (13 atoms, 36 k-points): from 21 s (bands at 11 k-points) to 48 s (bands at 40 k-points) on 4 vCPUs (Intel Xeon), summing to 1.9 min.", "r²SCAN+SOC single point with band energies (13 atoms, 36 k-points, with a search for the band edges over many further k-points): 2.8 min on 16 vCPUs (Intel Xeon).", "Together these used 57 vCPU-minutes."]}}